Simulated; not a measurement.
{"formula": "Ca6Mg2N", "space_group": "Fm-3m", "property": "orbital make-up of the electronic states", "method": {"name": "r²SCAN, with Löwdin's projections of the states", "program": "our DFT code", "known_error": "In our tests on 61 crystals, our DFT code and VASP agreed within 0.05 eV on a centre and 1 point on a share nine times in ten, but another choice of orbitals often changes a share by 10 to 60% of itself, and typically moves a centre by 0.1 eV, or by 0.3 for an early metal's d and 0.7 for a metal's p."}, "notes": ["Our DFT code projects the states on free atoms' orbitals, made orthogonal by Löwdin's method, and our own script averages over energy, so counts and shares are approximate."], "caution": "Some of these results are doubtful; see the notes after them.", "structure": {"cell": {"a": 10.315}, "sites": [["Ca", "24e", 0.2353, 0, 0], ["Mg", "8c", 0.25, 0.25, 0.25], ["N", "4a", 0, 0, 0]], "relaxed_in": "r²SCAN", "starting_structure": "a calculated one from the Alexandria database"}, "values": {"filled_shells": null, "shares_at_the_fermi_level_percent": null}, "ground_state": {"method": "r²SCAN", "program": "our DFT code", "energy_above_hull_meV_per_atom": 0, "magnetic_order": "ferromagnetic", "kind_of_order_is_decided_in_this_method": false}, "notes_on_the_results": {"notes": ["A run for this analysis departs from the ground state's: a moment differs by 0.82 μB. So one of the two isn't converged, or they are in different states. For that reason its figures, which follow, don't count as the crystal's values. Filled states per atom, of the shells that this analysis covers, with their centre, and in brackets their mean energies around the 10% and the 90% mark: N 2p, 5.0 electrons at −2.91 eV (−3.42 to −1.80). Energies are from the Fermi level, and states are counted down to −12 eV. A shell may have gaps between its marks, and a little weight in a distant band can pull either one far out.", "A run for this analysis departs from the ground state's: a moment differs by 0.82 μB. So one of the two isn't converged, or they are in different states. For that reason its figures, which follow, don't count as the crystal's values. States at the Fermi level, per eV and per atom of each element: Ca 3d 0.562 and N 2p 0.052. So the states there are 61% Ca 3d, 1% N 2p and 38% in other orbitals. The d shell of Ca is wide enough to take in part of its neighbours' states, so its share can be too high. All the states, of both spins, per eV and atom: 0.615 at the Fermi level. Below it they average 0.753 over 0.3 eV and 0.561 over 1.5 eV, and above it 0.816 and 0.712. Within 1.5 eV of the Fermi level, and averaged over about 0.1 eV, that density is highest (1.27) at +1.30 eV. It is lowest (0.14) at +0.85 eV.", "The remaining notes are on the crystal's structure and ground state.", "The magnetic order is undecided, since a rougher run with opposed spins, which are slight within the atomic spheres, ended near or below parallel spins and wasn't followed up. DFT often gives a metal weak moments that the real one lacks, so this one's may not be real."]}, "run_times": {"this_property": ["Our DFT code, r²SCAN single point with density of states, 4 runs (9 atoms, 11×11×11 k-mesh for the density of states, spin-polarised): from 26 s (6×6×6 k-mesh) to 39 s (9×9×9 k-mesh) on 16 vCPUs (AMD EPYC), summing to 2.0 min.", "Of these, the runs added for the analysis of the shells (methods run: r²SCAN) used 14 vCPU-minutes.", "Of these, the runs added for the analysis of the Fermi level (methods run: r²SCAN) used 18 vCPU-minutes.", "A calculation may also rest on runs that weren't added for it."]}}